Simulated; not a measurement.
{"formula": "CaAgAu2Ga2", "space_group": "P-3m1", "property": "Bader charges", "method": {"name": "r²SCAN, with Bader's analysis of the density", "program": "our DFT code", "known_error": "In our tests on over 100 crystals, our DFT code's and VASP's mean charges of an element differed by 0.01 e in the median, and by about 0.3 e at most, in perchlorates, where our DFT code's match a calculation with all the electrons."}, "notes": ["A Bader charge is not an oxidation state: in a salt it's usually smaller, and in an alloy it also counts how the atoms share the space.", "Our own script averages the atoms' charges, and gives any maximum of the density on a bond between two like atoms of a non-metal or metalloid to those atoms.", "Electrons between the atoms, as in an electride, count as an atom's unless the density has a maximum there.", "The values leave out spin–orbit coupling."], "values": {"mean_charges_e": {"Ca": 1.46, "Ag": 0.02, "Au": -1.06, "Ga": 0.32}, "mean_basin_volumes_Å3": {"Ca": 14.0, "Ag": 17.5, "Au": 26.2, "Ga": 16.9}}, "structure": {"cell": {"a": 4.463, "c": 6.825}, "sites": [["Ca", "1a", 0, 0, 0], ["Ag", "1b", 0, 0, 0.5], ["Au", "2d", "1/3", "2/3", 0.2865], ["Ga", "2d", "1/3", "2/3", 0.7053]], "relaxed_in": "r²SCAN", "starting_structure": "a calculated one from the Alexandria database"}, "ground_state": {"method": "r²SCAN", "program": "our DFT code", "energy_above_hull_meV_per_atom": 18, "magnetic_order": "none"}, "run_times": {"this_property": ["Our DFT code, r²SCAN single point with Bader charges (6 atoms, 847 k-points): 24 s on 4 vCPUs (AMD EPYC)."]}}